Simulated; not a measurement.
{"formula": "RhRuF6", "space_group": "P312", "property": "Mössbauer parameters", "of": {"nucleus": "99Ru"}, "method": {"name": "r²SCAN", "program": "dft", "known_error": "In our tests its isomer shifts missed 11 measured ones by 0.06 mm/s on average, of a range of 1.9."}, "notes": ["The parameters are for atoms at rest. Velocities are for the γ ray of 89.4 keV. The coupling is eQVzz, for the excited level's tabulated quadrupole moment Q of +231 mb (Stone, IAEA, INDC(NDS)-0833, 2021).", "The hyperfine field rests on the calculated magnetic order, leaves out its orbital and dipolar parts, which can be as large, and isn't given as a value. In our tests on two oxides, with parallel spins, it was 0.9 and 2.9 times the measured one.", "The isomer shift is against Ru metal, from the density at the nucleus by a straight line that is fitted to the measured shifts of 11 sites. Four of those are complex ions, which we calculated in salts of our own choice. We haven't compared this nucleus's calculated couplings with measured ones.", "The gradients are those of the magnetic state, whose order, uneven filling of the orbitals or slight distortion can give a site a gradient or an asymmetry that the structure's symmetry forbids.", "The gradient at Ru depends on how its open d shell is filled, which spin–orbit coupling, left out here, can change. In our tests on four salts of Fe with nearly degenerate d orbitals, the splittings were mostly 1.6 to 3 times too large.", "The remaining notes are on the crystal's structure and ground state.", "r²SCAN can choose the wrong magnetic order, or give one to a crystal that really has none."], "caution": "The crystal's structure or ground state is in some doubt; see the notes after the results.", "values": {"sites": {"Ru": {"isomer_shift_mm_per_s": -0.73, "quadrupole_coupling_mm_per_s": 1.42, "Vzz_1e21_V_per_m2": 18.4, "asymmetry": 0.01, "Vzz_axis": "along c", "contact_hyperfine_field_T": null}}}, "structure": {"cell": {"a": 4.84, "c": 4.57}, "sites": [["Rh", "1a", 0, 0, 0], ["Ru", "1d", "1/3", "2/3", 0.5], ["F", "6l", 0.3438, 0.0057, 0.2476]], "relaxed_in": "r²SCAN", "starting_structure": "a calculated one from the Alexandria database"}, "ground_state": {"method": "r²SCAN", "program": "dft", "energy_above_hull_meV_per_atom": 18, "magnetic_order": "antiferromagnetic", "kind_of_order_is_decided_in_this_method": false}, "notes_on_the_results": {"notes": ["At Ru the calculation gives a contact hyperfine field of size 24.1 T.", "By Löwdin's projections, Ru's d orbitals hold 6.17 electrons, and dxy + dx²−y² − (dxz + dyz)/2 − dz² is +0.54, with z along the axis of Vzz. These counts move charge from anions to cations, so they compare only between sites with like neighbours, and to about 0.03 electron. A positive imbalance makes Vzz more positive, but uneven p orbitals, which aren't counted, often outweigh it.", "The remaining notes are on the crystal's structure and ground state.", "The crystal lies 18 meV per atom above another structure of this formula, one from OQMD in space group R-3.", "The magnetic order is undecided, since the lowest states are too close to rank with confidence.", "The gap depends on the order: in r²SCAN and on the same k-points, another state, with a net moment of 1.0 μB per formula unit, has a gap that is 0.13 eV narrower.", "Without a U, the gap in r²SCAN of a compound with moments on an open d shell can be several times too narrow.", "The ground state leaves out spin–orbit coupling, which is strong on Ru, and can change or remove the moments, and with them the order and any gap."]}, "run_times": {"this_property": ["r²SCAN single point with electric field gradients (16 atoms, 256 k-points, spin-polarised): 30 s on 16 vCPUs (AMD EPYC).", "r²SCAN single point (16 atoms, 256 k-points, spin-polarised): 38 s on 16 vCPUs (AMD EPYC).", "Together these used 18 vCPU-minutes."]}}